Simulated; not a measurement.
{"formula": "MgVZn6", "space_group": "P4/mmm", "property": "magnetocrystalline anisotropy and orbital moments", "method": {"name": "r²SCAN with spin–orbit coupling, in the projected form, by second variation, summed by tetrahedra", "program": "dft", "known_error": "On 20 ferromagnetic metals in our tests, given their measured structures and orders, it had the measured easy direction for 16 and the anisotropy constant within a factor of two for 10, but another order can reverse its sign. r²SCAN has no unique form for spins that can tilt. On 60 random magnets with small cells, in the DFT code but with smearing, older PAW data and coarser k-meshes, the spin–orbit part in its multicollinear form, which we trust less, differed from the projected form's by a median of 21%, and had the other sign for 6. In the projected form, second variation came within 10% of self-consistent runs for 56 of the 58 of those that had both."}, "notes": ["In the calculated order, spins are opposed in half of the V–V pairs at 3.84 Å and in all at 5.42 Å. The real crystal's pattern can be another.", "The anisotropy is for 0 K, and includes the dipolar energy. We haven't tested the orbital moments against measurements.", "The remaining notes are on the crystal's structure and ground state.", "r²SCAN can give a metal moments that are too large, or that the real one lacks, and can choose the wrong order."], "caution": "The crystal's structure or ground state is in some doubt; see the notes after the results.", "structure": {"cell": {"a": 3.835, "c": 8.071}, "sites": [["Mg", "1a", 0, 0, 0], ["V", "1b", 0, 0, 0.5], ["Zn", "1c", 0.5, 0.5, 0], ["Zn", "1d", 0.5, 0.5, 0.5], ["Zn", "4i", 0, 0.5, 0.2574]], "relaxed_in": "r²SCAN", "starting_structure": "a calculated one from the Alexandria database"}, "values": {"anisotropy_constant_MJ_per_m3": 0.037, "anisotropy_energy_meV_per_magnetic_atom": 0.028, "easy_axis": "c", "hard_axis": "b", "direction_is_clear_of_the_k_point_error": true, "orbital_moments_μB": {"spins along c": {"V": -0.031}, "spins along a": {"V": -0.032}}}, "ground_state": {"method": "r²SCAN", "program": "dft", "energy_above_hull_meV_per_atom": 68, "magnetic_order": "antiferromagnetic"}, "notes_on_the_results": {"notes": ["Spin–orbit coupling is added to the collinear state by second variation. In r²SCAN the spin moments within atomic spheres are V ±2.09 μB.", "The easiest direction is c. Spins along a cost 0.0277 meV per magnetic atom more, and along b, the hardest, 0.0402. The barrier between the first two is K = 0.0375 MJ/m³, to within about 0.0042 from the k-points and how they are summed. The order has less symmetry than the crystal, and this is for the domain whose spins are reversed by the shortest step along b and kept by that along a.", "In meV per magnetic atom, the energy along a less that along c is made of +0.0376 from spin–orbit coupling in second variation with smearing, −0.0003 from removing the smearing and −0.0096 from the dipolar fields between the atoms (without a sample's shape). Half the change in each element's spin–orbit energy is Mg +0.0000, V +0.0242, Zn +0.0135. That splits what two elements cause together equally between them, and would add up to the first part if second order were exact.", "Orbital moments are means over a site's atoms, projected on orthogonalised (Löwdin) atomic orbitals, in second variation, and positive where parallel to the atom's spin.", "The dipolar part is summed over the spin density of the run without spin–orbit coupling. It leaves out each atom's field on itself, taking an atom to be all the points that lie nearest to it. With touching spheres as the atoms, it would be −0.0081 meV per magnetic atom, in place of −0.0096.", "In its projected form, r²SCAN sees the spin density only along the direction that is being tested, so a tilt of the spins away from that direction has no exchange field.", "The finest k-mesh has 2,000 points. The directions' energies are summed on it by tetrahedra, which have no smearing but converge more slowly with the k-mesh. The density, the spin and orbital moments and the elements' shares have a Gaussian smearing of 0.1 eV. The PAW data and the cutoff, of 429 eV, are the defaults of the DFT code.", "The remaining notes are on the crystal's structure and ground state.", "In its magnetic order, a distortion strains the crystal by up to 2.6% and shifts atoms by up to 0.01 Å, which is averaged out in the structure that is given."]}, "run_times": {"this_property": ["r²SCAN single point (16 atoms, 250 k-points, spin-polarised): 25 s on 8 vCPUs (Intel Xeon).", "NumPy and SciPy, dipolar sum over the spin density: 5 s on 8 vCPUs (Intel Xeon).", "r²SCAN single point with force-theorem magnetic anisotropy, continued from the converged state (16 atoms, 250 k-points, 2,000-point k-mesh for the non-self-consistent bands, spin-polarised): 6.5 min on 8 vCPUs (Intel Xeon).", "Together these used 56 vCPU-minutes."]}}